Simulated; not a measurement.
{"formula": "In3Zr3TiSe8", "space_group": "R-3m", "property": "band gap", "method": {"name": "HSE06, without phonons or spin–orbit coupling", "program": "dft", "known_error": "In our tests HSE06 left no gap in two magnets that are measured to have one of about 1 eV or more."}, "notes": ["The calculation keeps the crystal's symmetry, so it could miss a gap that needs orbitals or charges to order, or atoms to pair.", "The remaining notes are on the crystal's structure and ground state.", "Without a U, r²SCAN+rVV10 can turn an insulating sulfide or selenide with moments into a metal, as r²SCAN did GaV₄S₈ in our tests, though most such metals had no gap in HSE06 either.", "r²SCAN+rVV10 can give a metal moments that are too large, or that the real one lacks, and can choose the wrong order."], "structure": {"cell": {"a": 7.489, "c": 23.472}, "sites": [["In", "9d", 0.5, 0, 0.5], ["Zr", "9e", 0.5, 0, 0], ["Ti", "3a", 0, 0, 0], ["Se", "6c", 0, 0, 0.2636], ["Se", "18h", 0.1639, 0.8361, 0.0681]], "relaxed_in": "r²SCAN+rVV10", "starting_structure": "a calculated one from the Alexandria database"}, "values": {"band_gap_eV": 0.0}, "ground_state": {"method": "r²SCAN+rVV10", "program": "dft", "energy_above_hull_meV_per_atom": 68, "band_gap_eV": 0.0, "magnetic_order": "antiferromagnetic"}, "run_times": {"this_property": ["HSE06 single point with band energies, 2 runs (30 atoms, 12 k-points, bands at 9 k-points, spin-polarised): 6.2 to 7.9 min each on 32 vCPUs (Intel Xeon).", "PBEsol+U single point, 6 runs (30 atoms, 6 k-points, spin-polarised): 19 s to 2.6 min each on 4 vCPUs (Intel Xeon), summing to 6.6 min.", "PBEsol+U search for the lowest filling of the orbitals (30 atoms, 6 k-points, spin-polarised, light settings): 4.1 min on 16 vCPUs (Intel Xeon).", "Together these used 9.1 vCPU-hours."]}}